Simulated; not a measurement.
{"formula": "MnCoPt6", "space_group": "P4/mmm", "property": "Bader charges", "method": {"name": "r²SCAN, with Bader's analysis of the density", "program": "our DFT code", "known_error": "In our tests on over 100 crystals, our DFT code's and VASP's mean charges of an element differed by 0.01 e in the median, and by about 0.3 e at most, in perchlorates, where our DFT code's match a calculation with all the electrons."}, "notes": ["Sites are numbered by element in the order of the structure's list, and are given only where an element's atoms differ by 0.05 e or more.", "A Bader charge is not an oxidation state: in a salt it's usually smaller, and in an alloy it also counts how the atoms share the space.", "Our own script averages the atoms' charges, and gives any maximum of the density on a bond between two like atoms of a non-metal or metalloid to those atoms.", "Electrons between the atoms, as in an electride, count as an atom's unless the density has a maximum there.", "The values leave out spin–orbit coupling.", "The remaining notes are on the crystal's structure and ground state.", "r²SCAN puts the magnetic metals Cr, Fe and Co too low in energy beside many of their compounds, so one that has been made can seem unstable, most of all where that element is among its competing phases.", "r²SCAN can give a metal moments that are too large, or that the real one lacks, and can choose the wrong order."], "values": {"mean_charges_e": {"Mn": 1.13, "Co": 0.79, "Pt": -0.32}, "charges_of_unlike_sites_e": {"Pt1": -0.38, "Pt2": -0.24, "Pt3": -0.33}, "mean_basin_volumes_Å3": {"Mn": 9.5, "Co": 9.8, "Pt": 16.4}}, "structure": {"cell": {"a": 3.893, "c": 7.773}, "sites": [["Mn", "1a", 0, 0, 0], ["Co", "1b", 0, 0, 0.5], ["Pt", "1c", 0.5, 0.5, 0], ["Pt", "1d", 0.5, 0.5, 0.5], ["Pt", "4i", 0, 0.5, 0.2535]], "relaxed_in": "r²SCAN", "starting_structure": "a calculated one from the Alexandria database"}, "ground_state": {"method": "r²SCAN", "program": "our DFT code", "energy_above_hull_meV_per_atom": 2, "magnetic_order": "antiferromagnetic"}, "run_times": {"this_property": ["Our DFT code, r²SCAN single point with Bader charges (16 atoms, 392 k-points, spin-polarised): 54 s on 16 vCPUs (AMD EPYC)."]}}